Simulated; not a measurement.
{"formula": "YRh2In", "space_group": "P4/mmm", "property": "plasma frequency and Fermi velocity", "method": {"name": "r²SCAN", "program": "The DFT code and BoltzTraP2 26.3.1", "known_error": "In our tests on 28 metals, its plasma frequencies missed the measured ones by 13% in the median and were mostly too high, most of all in the magnets Fe and FeSn, at 1.7 and 2.6 times the measured."}, "notes": ["BoltzTraP2 interpolated the bands from 270 irreducible k-points. The sums over the Fermi surface are at 300 K, without spin–orbit coupling. The plasma frequency is Drude's, unscreened. All electrons are taken to have one mean free path λ, which isn't calculated. Correlations that make electrons heavier are left out."], "structure": {"cell": {"a": 4.498, "c": 3.531}, "sites": [["Y", "1a", 0, 0, 0], ["Rh", "2e", 0, 0.5, 0.5], ["In", "1c", 0.5, 0.5, 0]], "relaxed_in": "r²SCAN", "starting_structure": "a calculated one from the Open Quantum Materials Database"}, "values": {"plasma_frequency_eV": 2.73, "rms_fermi_velocity_1e5_m_per_s": 5.86, "resistivity_times_mean_free_path_1e-16_ohm_m2": 40.9, "lowest_plasma_frequency_eV": 2.5, "highest_plasma_frequency_eV": 3.13, "resistivity_times_mean_free_path_along_best_axis_1e-16_ohm_m2": 29.0, "resistivity_times_mean_free_path_along_worst_axis_1e-16_ohm_m2": 51.5}, "ground_state": {"method": "r²SCAN", "program": "dft", "energy_above_hull_meV_per_atom": 0, "magnetic_order": "none"}, "notes_on_the_results": {"notes": ["The plasma frequency is 2.50 eV in the ab plane and 3.13 along c, with a root mean square of 2.73. On their own k-mesh, these sums have 0.15 states per eV and atom at the Fermi level.", "The resistivity times λ is 51.5 × 10⁻¹⁶ Ω m² in the ab plane and 29.0 along c, with a harmonic mean of 40.9."]}, "run_times": {"this_property": ["r²SCAN single point with band energies, 3 runs (4 atoms, 576 k-points): from 8 s (bands at 112 k-points) to 14 s (bands at 320 k-points) on 4 vCPUs (AMD EPYC), summing to 32 s.", "BoltzTraP2, band interpolation and Boltzmann transport, 2 runs (4 atoms, 4 bands): 7 s (270 irreducible k-points) and 8 s (112 irreducible k-points) on 4 vCPUs (Intel Xeon).", "Together these used 3.1 vCPU-minutes."]}}